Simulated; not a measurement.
{"material": "amorphous SiO₂/largely crystalline HfO₂ with an oxide layer of 75% Mo and 25% Dy", "family": "dipole layers between amorphous silica and largely crystalline hafnia", "design": {"dopant": "Mo", "codopant": "Dy", "share": 25}, "added_cations_1e14_per_cm2": {"Dy": 1.81, "Mo": 5.44}, "method": "Learned potentials made this structure. NEP89 quenched the two films, and PET-MAD relaxed them, and then, with every mass set to 25 u, melted the middle of the stack at 5000 K, held it at 3200 K for 4.5 ps, cooled it to 1400 K in 9 ps and then to 100 K, and relaxed it. r²SCAN in our DFT code at 500 eV (PAW, Γ point, dipole correction) then relaxed it for up to 12 steps, towards 0.12 eV/Å. Atoms tagged 0 stayed where the potentials put them, and those tagged 2 moved as one body. The undoped stacks' and crystalline oxides' values were calculated beforehand in our DFT code, with the same PAW files. A threshold shift is the vacuum step of a blank, which is the same stack with a layer of HfO₂, less this stack's. The learned potential is poor for open 4f shells, so it melted Y in place of Dy, and only the DFT relaxation tells the two apart. There Dy is trivalent, with its 4f electrons held in the core, so their levels are left out of the gap.", "check_against_measurements": "This method missed its check: for six elements, differences between mean shifts were 0.32 V off, where 0.25 was allowed and predicting no change gives 0.44. That supports a large change's direction, and not its size. The other quantities are unchecked. Measured with Dy alone, in other stacks: about −0.25 V from a 1 nm cap, of which an unknown share reached the interface (Van Elshocht et al., Journal of Vacuum Science and Technology B 27, 209, 2009). No measured shift was compared for Mo.", "limits": "There is no silicon channel, gate metal or fixed charge, and the layer was put at the interface by hand. The potentials have no explicit long-range electrostatics. PET-MAD's energies favour large dipoles more than r²SCAN's do, so it probably exaggerates differences between layers. The slab's free faces can set its gap. The melt's height is fixed by an assumed volume for each oxide, which the added thickness mostly repeats.", "note": "This is one small glass. Its step scatters from glass to glass by 0.6 to 1.2 V, depending on the layer, so only the mean of many is a prediction. A state's shares are as our DFT code divides it among the atoms, and another division would give other shares.", "caution": "Some of these results are doubtful; see the notes after them.", "zero_of_the_shifts": "The blank only adds HfO₂ to HfO₂, which should shift nothing, yet its vacuum step lies 0.26 ± 0.05 V from that of the stack with no layer, for an unknown cause. So the zero of these shifts is unsure by about that much, and those from the blank were mostly more negative than the measured ones. This layer's mean shift is negative from the blank and positive from the stack with no layer, so the calculation doesn't show which way it moves a threshold.", "threshold_shift_of_all_cells_V": {"mean": -0.153, "standard_error": 0.077, "cells": 123, "mean_from_the_stack_with_no_layer": 0.105}, "r2SCAN": {"vacuum_step_hafnia_less_silica_eV": -1.026, "slab_gap_eV": 2.18, "highest_filled_state_shares": {"O": 0.95, "Si": 0.0, "Hf": 0.04, "Mo": 0.0, "Dy": 0.0}, "lowest_empty_state_shares": {"O": 0.37, "Si": 0.01, "Hf": 0.02, "Mo": 0.59, "Dy": 0.0}, "threshold_shift_V": -0.065, "largest_force_left_eV_per_angstrom": 0.403, "dopants": {"Dy": {"effective_coordination_number": 5.48, "oxygen_bond_angstrom": 2.246, "share_of_its_oxygens_on_Si": 0.18, "share_of_its_oxygens_on_Hf": 0.27}, "Mo": {"effective_coordination_number": 4.39, "oxygen_bond_angstrom": 1.819, "share_of_its_oxygens_on_Si": 0.08, "share_of_its_oxygens_on_Hf": 0.54}}, "Si_O_Si_bridges": 46, "oxygens_on_one_Si": 4, "O_O_bonds": 0}, "structure_from_the_learned_potentials": {"cell_angstrom": [10.5, 10.5, 31.0], "elements": "O O O Si O O Si Si O O O O O O Si O O Si Si O O O Si O O Si Si Si Si O O O Si Si O O O O O O O O O Si O Si O O O O O O Si Si Si O Si O Si O Si O O Si O Si Si O O O O O O O Hf Hf O O O Hf O O O Hf O Hf Hf O O O O Hf O Hf O O Hf O Hf O Hf O O Hf O Hf O O O O O O Hf O O O O Hf Hf Hf O O O O O Hf O Hf O O O Hf Hf Hf O O Hf O Hf O O O O O Mo O O O O Mo O O O O O O Mo Mo O O O O Mo O O Dy Dy Mo O O O O O", "tags": "01010100010011000111100111110000001010000111001100110011100000001111001121211112211112222111111121111222212212222111221122211112121121122122112111111111111111111111111111111", "positions_angstrom": [[1.491, 1.993, 9.071], [1.958, 4.628, 10.13], [9.067, 2.102, 5.565], [5.86, 9.601, 10.971], [9.126, 8.83, 7.723], [3.359, 4.08, 13.373], [10.117, 4.784, 8.447], [3.852, 3.66, 6.734], [1.049, 8.034, 7.79], [5.048, 8.374, 10.395], [8.272, 7.332, 5.723], [5.706, 0.946, 8.292], [7.704, 1.776, 10.29], [0.312, 10.159, 9.122], [5.2, 6.271, 7.349], [8.322, 10.027, 5.528], [3.523, 3.583, 8.294], [0.907, 0.818, 10.033], [2.712, 2.981, 12.395], [1.126, 3.436, 12.189], [8.941, 7.9, 12.327], [2.605, 4.09, 5.822], [10.39, 8.672, 8.726], [2.162, 0.216, 10.855], [0.266, 5.943, 11.93], [8.717, 1.529, 11.574], [8.025, 9.095, 12.889], [0.678, 4.61, 11.131], [1.323, 4.971, 6.197], [8.034, 4.657, 5.919], [4.728, 7.453, 6.343], [4.507, 6.543, 8.796], [7.152, 0.854, 9.043], [3.943, 8.838, 6.639], [2.655, 7.687, 10.494], [4.949, 4.838, 6.644], [9.97, 4.488, 10.029], [9.481, 3.463, 7.743], [6.614, 1.457, 5.846], [8.233, 0.871, 7.824], [0.058, 4.29, 5.457], [7.002, 9.951, 9.874], [2.981, 1.481, 12.995], [3.878, 7.87, 9.444], [1.112, 4.947, 7.825], [1.286, 8.006, 6.177], [10.214, 1.359, 10.977], [3.368, 2.767, 10.888], [4.82, 10.1, 6.212], [6.773, 6.34, 7.61], [8.507, 2.543, 12.774], [10.16, 7.764, 10.042], [9.26, 3.594, 6.126], [5.319, 1.043, 6.702], [2.57, 3.222, 9.526], [3.199, 6.726, 12.92], [3.356, 0.283, 11.95], [9.29, 6.03, 7.808], [9.034, 8.709, 6.098], [0.013, 8.662, 5.449], [8.076, 6.075, 6.726], [2.578, 8.879, 5.789], [1.52, 6.485, 5.7], [8.101, 0.973, 6.202], [6.529, 9.017, 12.317], [2.587, 8.003, 12.106], [10.326, 7.474, 11.628], [1.012, 8.304, 12.355], [3.565, 8.89, 8.218], [4.25, 2.17, 6.306], [4.864, 0.355, 11.308], [8.522, 0.115, 12.537], [6.828, 5.431, 24.844], [9.502, 0.479, 16.086], [4.116, 5.668, 24.944], [4.57, 9.483, 21.209], [9.133, 2.586, 20.351], [1.305, 0.266, 21.329], [9.407, 3.138, 15.627], [4.233, 1.765, 24.984], [8.14, 0.316, 24.986], [9.502, 8.74, 17.564], [7.385, 4.159, 21.861], [8.817, 7.441, 21.506], [4.381, 1.176, 18.183], [6.898, 7.358, 24.158], [1.334, 3.624, 23.375], [5.195, 7.381, 25.377], [10.414, 3.548, 24.964], [2.44, 6.272, 21.91], [9.195, 5.718, 20.161], [1.141, 5.562, 20.391], [2.119, 5.091, 16.908], [0.591, 2.159, 20.465], [8.234, 1.315, 22.576], [5.929, 8.588, 16.826], [9.491, 9.138, 24.78], [1.617, 3.639, 21.403], [4.265, 5.736, 21.062], [4.172, 0.923, 21.132], [9.36, 6.819, 18.314], [7.957, 8.116, 25.551], [8.243, 6.241, 23.013], [9.106, 5.168, 24.538], [5.624, 2.014, 23.551], [4.557, 2.389, 19.996], [2.647, 2.174, 23.902], [4.827, 5.455, 23.13], [0.246, 7.66, 21.552], [2.262, 5.08, 24.381], [2.911, 0.057, 25.144], [8.416, 9.071, 23.069], [6.318, 3.936, 23.396], [6.173, 5.512, 19.699], [3.27, 9.479, 22.83], [0.696, 7.19, 19.112], [10.19, 6.828, 25.024], [4.106, 8.994, 24.614], [1.101, 9.077, 20.145], [6.136, 7.465, 18.904], [4.564, 3.715, 25.459], [5.424, 0.075, 25.104], [7.951, 3.355, 24.443], [9.726, 5.373, 17.001], [0.024, 5.231, 22.95], [7.987, 0.873, 20.548], [9.68, 10.24, 19.958], [9.318, 1.86, 24.321], [5.216, 7.528, 20.793], [0.139, 0.41, 24.931], [6.548, 10.299, 21.4], [7.663, 4.132, 19.959], [6.76, 0.175, 23.478], [6.996, 7.497, 15.509], [2.066, 1.874, 16.489], [2.81, 7.408, 24.84], [1.62, 0.278, 23.411], [7.845, 5.745, 15.013], [1.226, 6.885, 23.632], [5.731, 8.829, 23.211], [7.468, 6.773, 17.399], [0.244, 1.936, 22.8], [0.768, 8.854, 23.747], [4.63, 3.796, 21.334], [4.434, 5.628, 13.822], [2.993, 8.952, 20.081], [3.578, 10.025, 16.708], [7.969, 7.904, 19.769], [4.501, 6.721, 17.791], [8.072, 4.295, 16.104], [4.492, 4.933, 15.654], [3.35, 9.317, 12.656], [1.306, 9.939, 18.162], [0.593, 3.996, 19.238], [6.58, 2.296, 19.897], [4.41, 3.714, 18.182], [9.536, 0.044, 17.803], [2.462, 0.825, 17.797], [2.975, 5.469, 19.518], [6.253, 0.644, 16.104], [7.68, 3.974, 17.81], [7.905, 0.482, 18.307], [5.302, 10.251, 17.266], [2.415, 1.894, 19.292], [6.894, 3.242, 15.322], [0.534, 3.59, 17.184], [8.116, 1.504, 14.625], [3.81, 5.139, 17.377], [0.11, 1.579, 18.275], [5.54, 9.527, 19.035], [5.308, 7.098, 14.573], [5.701, 5.162, 12.855], [7.914, 8.966, 14.501]]}, "structure_after_r2SCAN": {"cell_angstrom": [10.5, 10.5, 31.0], "elements": "O O O Si O O Si Si O O O O O O Si O O Si Si O O O Si O O Si Si Si Si O O O Si Si O O O O O O O O O Si O Si O O O O O O Si Si Si O Si O Si O Si O O Si O Si Si O O O O O O O Hf Hf O O O Hf O O O Hf O Hf Hf O O O O Hf O Hf O O Hf O Hf O Hf O O Hf O Hf O O O O O O Hf O O O O Hf Hf Hf O O O O O Hf O Hf O O O Hf Hf Hf O O Hf O Hf O O O O O Mo O O O O Mo O O O O O O Mo Mo O O O O Mo O O Dy Dy Mo O O O O O", "tags": "01010100010011000111100111110000001010000111001100110011100000001111001121211112211112222111111121111222212212222111221122211112121121122122112111111111111111111111111111111", "positions_angstrom": [[1.491, 1.993, 9.071], [1.952, 4.639, 10.134], [9.067, 2.102, 5.565], [5.846, 9.625, 10.966], [9.126, 8.83, 7.723], [3.392, 4.061, 13.373], [10.117, 4.784, 8.447], [3.852, 3.66, 6.734], [1.049, 8.034, 7.79], [5.056, 8.377, 10.401], [8.272, 7.332, 5.723], [5.706, 0.946, 8.292], [7.676, 1.856, 10.22], [0.28, 10.158, 9.152], [5.2, 6.271, 7.349], [8.322, 10.027, 5.528], [3.523, 3.583, 8.294], [0.897, 0.833, 10.025], [2.721, 2.987, 12.402], [1.14, 3.477, 12.212], [8.923, 8.005, 12.292], [2.605, 4.09, 5.822], [10.39, 8.672, 8.726], [2.127, 0.217, 10.865], [0.206, 5.958, 11.925], [8.727, 1.674, 11.473], [8.077, 9.276, 12.798], [0.671, 4.628, 11.141], [1.323, 4.971, 6.197], [8.034, 4.657, 5.919], [4.728, 7.453, 6.343], [4.507, 6.543, 8.796], [7.152, 0.854, 9.043], [3.943, 8.838, 6.639], [2.636, 7.727, 10.449], [4.949, 4.838, 6.644], [9.975, 4.488, 10.027], [9.481, 3.463, 7.743], [6.614, 1.457, 5.846], [8.233, 0.871, 7.824], [0.058, 4.29, 5.457], [7.01, 9.97, 9.887], [2.96, 1.475, 12.988], [3.887, 7.875, 9.441], [1.112, 4.947, 7.825], [1.286, 8.006, 6.177], [10.221, 1.488, 10.895], [3.35, 2.768, 10.883], [4.82, 10.1, 6.212], [6.773, 6.34, 7.61], [8.548, 2.717, 12.648], [10.14, 7.746, 10.02], [9.26, 3.594, 6.126], [5.319, 1.043, 6.702], [2.559, 3.228, 9.525], [3.094, 6.679, 12.809], [3.331, 0.28, 11.946], [9.29, 6.03, 7.808], [9.034, 8.709, 6.098], [0.013, 8.662, 5.449], [8.076, 6.075, 6.726], [2.578, 8.879, 5.789], [1.52, 6.485, 5.7], [8.101, 0.973, 6.202], [6.552, 9.107, 12.314], [2.554, 8.011, 12.066], [10.293, 7.495, 11.614], [0.984, 8.333, 12.308], [3.565, 8.89, 8.218], [4.25, 2.17, 6.306], [4.835, 0.365, 11.292], [8.543, 0.259, 12.373], [6.945, 5.886, 24.516], [9.845, 0.823, 15.717], [4.233, 6.123, 24.616], [4.636, 9.944, 20.918], [9.299, 2.985, 19.978], [1.412, 0.722, 21.002], [9.399, 3.431, 15.495], [4.35, 2.221, 24.655], [8.257, 0.772, 24.658], [9.56, 9.142, 17.223], [7.559, 4.552, 21.559], [8.975, 7.938, 21.219], [4.43, 1.484, 17.956], [7.014, 7.814, 23.83], [1.451, 4.079, 23.047], [5.311, 7.836, 25.049], [10.531, 4.004, 24.635], [2.549, 6.705, 21.572], [9.333, 6.144, 19.842], [1.244, 6.019, 20.057], [2.255, 5.525, 16.614], [0.778, 2.634, 20.155], [8.363, 1.735, 22.23], [5.539, 8.989, 16.092], [9.607, 9.594, 24.451], [1.752, 4.136, 21.08], [4.363, 6.123, 20.766], [4.3, 1.38, 20.96], [9.432, 7.239, 18.011], [8.073, 8.572, 25.222], [8.36, 6.696, 22.685], [9.223, 5.623, 24.21], [5.74, 2.47, 23.222], [4.721, 2.76, 19.724], [2.764, 2.63, 23.574], [4.943, 5.91, 22.801], [0.41, 8.089, 21.229], [2.379, 5.536, 24.053], [3.028, 0.512, 24.815], [8.532, 9.527, 22.741], [6.435, 4.392, 23.068], [6.322, 5.94, 19.522], [3.348, 9.871, 22.501], [0.771, 7.647, 18.771], [10.306, 7.283, 24.696], [4.222, 9.45, 24.285], [1.225, 9.532, 19.809], [6.237, 7.809, 18.724], [4.68, 4.171, 25.13], [5.541, 0.531, 24.776], [8.068, 3.81, 24.114], [9.707, 5.759, 16.741], [0.132, 5.684, 22.627], [8.145, 1.256, 20.202], [9.804, 10.539, 19.671], [9.434, 2.315, 23.992], [5.186, 7.972, 20.482], [0.255, 0.866, 24.603], [6.656, 10.714, 21.021], [7.85, 4.519, 19.683], [6.877, 0.63, 23.15], [6.906, 7.816, 15.222], [2.278, 2.484, 16.254], [2.926, 7.864, 24.511], [1.736, 0.734, 23.082], [7.8, 6.047, 14.781], [1.343, 7.341, 23.304], [5.848, 9.285, 22.882], [7.498, 7.438, 17.1], [0.369, 2.404, 22.468], [0.885, 9.31, 23.418], [4.789, 4.197, 21.036], [4.482, 5.665, 13.597], [3.144, 9.587, 19.64], [3.452, 10.583, 16.363], [8.06, 8.298, 19.514], [4.728, 7.049, 17.456], [8.026, 4.594, 15.83], [4.654, 5.126, 15.452], [3.339, 9.304, 12.634], [1.328, 10.342, 17.839], [0.718, 4.456, 18.906], [6.746, 2.702, 19.591], [4.515, 4.096, 17.997], [9.809, 0.398, 17.426], [2.498, 1.344, 17.528], [3.097, 5.922, 19.18], [6.341, 1.014, 15.885], [7.513, 4.535, 17.512], [8.271, 1.064, 17.947], [5.247, 10.576, 16.874], [2.605, 2.384, 19.076], [6.913, 3.491, 15.04], [0.627, 4.056, 16.85], [8.181, 1.737, 14.534], [3.929, 5.495, 17.144], [0.43, 2.02, 17.972], [5.794, 9.884, 18.52], [5.329, 7.19, 14.16], [5.657, 5.159, 12.526], [8.006, 9.267, 14.411]]}, "notes_on_the_results": {"known_limit": "Where our DFT code holds a lanthanide's 4f shell in the core, it uses pslibrary's PAW files with an added f projector. That projector was set by agreement with VASP, so a repeat in VASP isn't wholly independent. "}, "run_times": ["melt and quench of 2 cells with the learned potential PET-MAD, 64 runs (173 atoms): 3,286 to 8,444 s each on 4 vCPUs (AMD EPYC, Intel Xeon).", "r²SCAN relaxation in our DFT code, 126 runs (173 atoms): 131 to 970 s each on 16 vCPUs (AMD EPYC, Intel Xeon).", "HSE06 single point in our DFT code, 4 runs (173 atoms): 811 to 1,374 s each on 16 vCPUs (AMD EPYC, Intel Xeon)."]}